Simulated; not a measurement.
{"formula": "Rb2CaCrCl6", "space_group": "I4/mmm", "property": "band gap", "method": {"name": "HSE06, without phonons or spin–orbit coupling", "program": "dft", "known_error": "In our tests on 44 magnetic insulators of 3d metals, HSE06 missed the measured gap, mostly an edge of absorption, by 0.7 eV on average, and was usually too wide."}, "notes": ["Whether the gap is direct is judged in the zone of the magnetic cell, which is twice as large as the crystal's primitive cell and folds its bands.", "Excitations within a partly filled d shell can absorb light far below this gap.", "The remaining notes are on the crystal's structure and ground state.", "r²SCAN+U+rVV10 can choose the wrong magnetic order, or give one to a crystal that really has none.", "With a U, an order of the d orbitals can distort a crystal far more than it really does."], "structure": {"cell": {"a": 7.171, "c": 10.703}, "sites": [["Rb", "4d", 0, 0.5, 0.25], ["Ca", "2a", 0, 0, 0], ["Cr", "2b", 0, 0, 0.5], ["Cl", "4e", 0, 0, 0.2476], ["Cl", "8h", 0.2635, 0.2635, 0]], "relaxed_in": "r²SCAN+U+rVV10 (U = 1 eV on Cr)", "starting_structure": "a calculated one from the Alexandria database"}, "values": {"band_gap_eV": 3.06, "gap_type": "indirect", "least_direct_gap_eV": 3.12, "sizes_of_the_largest_moments_within_atomic_spheres_μB": {"Cr": 3.45}}, "ground_state": {"method": "r²SCAN+U+rVV10", "program": "dft", "energy_above_hull_meV_per_atom": 21, "band_gap_eV": 1.36, "magnetic_order": "antiferromagnetic"}, "notes_on_the_results": {"notes": ["The remaining notes are on the crystal's structure and ground state.", "The crystal's relaxation began in space group Fm-3m with 10 atoms in the primitive cell, and didn't keep that symmetry.", "The spins lie 7.2 Å or more apart and hardly couple, so they would be paramagnetic at all but the lowest temperatures."]}, "run_times": {"this_property": ["HSE06 single point with band energies (20 atoms, 16 k-points, bands at 4 k-points, spin-polarised): 43 s on 16 vCPUs (Intel Xeon)."]}}